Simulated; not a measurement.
{"formula": "NiS6F2", "space_group": "C2/m", "property": "relaxed structure and formation energy", "method": {"name": "r²SCAN+rVV10", "program": "dft", "known_error": "On crystals of molecules or chains in our tests, it missed measured formation enthalpies by 0.07 eV per atom and volumes by 3% on average. Its competing phases and elements may have used one too. Put on one zero, their energies agreed within 0.13 meV per atom in nine of ten, but about one magnetic run in fifty ended in another state."}, "notes": ["The hull is built from a list of measured and predicted phases of these elements, in the same method. Most of those were relaxed by a learned potential and then loosely by DFT, which in a few left the potential's cell as it was.", "In our tests the cohesive energies of 22 transition metals missed by 0.4 eV per atom on average, and a compound carries its elements' errors in proportion.", "A label such as S1 counts that element's sites, in the structure's order.", "Our list of phases has no other structure of this formula, so none was compared.", "The gap in r²SCAN+rVV10 is typically 20 to 30% too narrow, by our tests."], "values": {"formation_energy_eV_per_atom": -0.547, "energy_above_hull_meV_per_atom": 211, "cohesive_energy_eV_per_atom": 3.34, "band_gap_eV": 1.16, "gap_is_direct": false, "least_direct_gap_eV": 1.36, "density_g_per_cm3": 2.86, "volume_Å3_per_atom": 18.62, "magnetic_order": "none", "dimensions_of_bonding": 1, "is_polar": false, "nearest_neighbours_Å": {"Ni–F": 1.79, "S–S": 2.02}, "neighbours": {"Ni": "2 F at 1.79 Å (180° apart) and 2 S at 2.19 Å [NiF₂S₂ square]", "S1": "2 S at 2.13 Å and 1 Ni at 2.19 Å", "S2": "2 S at 2.02 and 2.13 Å (103° apart)", "F": "1 Ni at 1.79 Å"}, "lowest_mixture_of_other_formulas": [{"formula": "S", "share_of_atoms": 0.667}, {"formula": "NiF2", "space_group": "P4_2/mnm", "share_of_atoms": 0.333, "formation_energy_eV_per_atom": -2.276, "structure_is_from": "the Materials Project"}], "energy_above_that_mixture_meV_per_atom": 211}, "structure": {"cell": {"a": 7.801, "b": 11.214, "c": 4.044, "beta": 108.67}, "sites": [["Ni", "2a", 0, 0, 0], ["S", "4i", 0.2446, 0, 0.4552], ["S", "8j", 0.1214, 0.3534, 0.6883], ["F", "4g", 0, 0.1592, 0]], "relaxed_in": "r²SCAN+rVV10", "before_relaxation": {"source": "a calculated one from the Open Quantum Materials Database", "space_group": "P-1", "cell": {"a": 4.033, "b": 6.742, "c": 7.068, "alpha": 66.92, "beta": 77.72, "gamma": 81.48}, "sites": [["Ni", "1a", 0, 0, 0], ["S", "2i", 0.0037, 0.4711, 0.2418], ["S", "2i", 0.1683, 0.7423, 0.2677], ["S", "2i", 0.1905, 0.2245, 0.4795], ["F", "2i", 0.3227, 0.8903, 0.8367]]}}, "notes_on_the_results": {"notes": ["DFT reaches this structure both by itself and after a learned potential has taken the relaxation's first steps. No distortion of lower symmetry was looked for, except any that an order of spins or orbitals brings, so the crystal may be unstable against one.", "The crystal's relaxation began in space group P-1 with 9 atoms in the primitive cell, and ended within 0.03 Å of the higher symmetry of space group C2/m.", "The strongest bonds, judged by their lengths, form chains, and the shortest contact between those is S–F at 2.83 Å.", "The formation energy is relative to ferromagnetic fcc Ni, orthorhombic S₈ and F₂ molecules.", "No moments survive from a start with parallel spins.", "The band gap is indirect, from the zone-boundary point k = (0.5, 0.5, −0.5) to the zone-boundary point k = (1, 0, −0.5). The least direct gap lies at a point near k = (0.84, 0, −0.34). Here k is in the reciprocal axes of the conventional cell."]}, "run_times": {"relaxation_and_ground_state": ["The learned potential PET-OMat, first guess at the structure, which DFT may not use (9 atoms): 10 s on 4 vCPUs (AMD EPYC).", "r²SCAN+rVV10 single point, 2 runs (9 atoms, spin-polarised): 9 s (54 k-points) and 19 s (60 k-points) on 4 vCPUs (AMD EPYC).", "r²SCAN+rVV10 relaxation, 6 runs (9 atoms): from 6 s (225 k-points, 2 steps) to 27 s (54 k-points, spin-polarised, 17 steps) on 16 vCPUs (AMD EPYC), summing to 94 s.", "r²SCAN+rVV10 single point with band energies (9 atoms, 60 k-points, bands at 186 k-points): 8 s on 16 vCPUs (AMD EPYC).", "r²SCAN+rVV10 single point with band energies, 2 runs (9 atoms, 60 k-points): 7 s (bands at 41 k-points) and 9 s (bands at 17 k-points) on 4 vCPUs (AMD EPYC).", "Together these used 31 vCPU-minutes."]}}